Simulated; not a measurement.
{"formula": "TbCuAs2", "space_group": "P4/nmm", "property": "electric field gradients and quadrupole couplings", "method": {"name": "r²SCAN", "program": "our DFT code", "known_error": "In our tests on 74 crystals, 83 quadrupole couplings of various elements lay typically 10% from the measured ones, and within 25% four times in five, though small ones can be far off."}, "notes": ["The gradients are for atoms at rest. Vzz is the tensor's principal value of largest size. A coupling is the size of eQVzz/h, for the isotope's tabulated quadrupole moment Q (Stone, IAEA, INDC(NDS)-0833, 2021). A site's number counts its element's sites in the structure's order.", "In our tests on five metals of lanthanides with 4f in the core, each relaxed in both codes, our DFT code's and VASP's gradients at atoms other than the lanthanide and Pt differed by up to a quarter, and small ones and their asymmetries by more.", "Any hyperfine field from the 4f moments of Tb is left out.", "The remaining notes are on the crystal's structure and ground state.", "Tb is calculated as trivalent, with its 4f electrons held in the core, so their moment and levels are left out. Its PAW file is pslibrary's, regenerated with an added f projector that was set by agreement with VASP."], "caution": "Some of these results are doubtful; see the notes after them.", "structure": {"origin_choice": 2, "cell": {"a": 3.889, "c": 9.911}, "sites": [["Tb", "2c", 0.25, 0.25, 0.2638], ["Cu", "2a", 0.75, 0.25, 0], ["As", "2b", 0.75, 0.25, 0.5], ["As", "2c", 0.25, 0.25, 0.8432]], "relaxed_in": "r²SCAN", "starting_structure": "a measured one from the Crystallography Open Database"}, "values": {"sites": {"Tb": {"Vzz_1e21_V_per_m2": null}, "Cu": {"Vzz_1e21_V_per_m2": 0.95, "asymmetry": 0.0, "Vzz_axis": "along c", "isotope": "63Cu", "quadrupole_coupling_size_MHz": 5.05, "highest_NQR_line_MHz": 2.53}, "As1": {"Vzz_1e21_V_per_m2": -29.5, "asymmetry": 0.0, "isotope": "75As", "quadrupole_coupling_size_MHz": 222, "highest_NQR_line_MHz": 111}, "As2": {"Vzz_1e21_V_per_m2": 2.38, "asymmetry": 0.0, "isotope": "75As", "quadrupole_coupling_size_MHz": 17.9, "highest_NQR_line_MHz": 8.94}}}, "ground_state": {"method": "r²SCAN", "program": "our DFT code", "energy_above_hull_meV_per_atom": 0, "magnetic_order_without_4f_moments": "none"}, "notes_on_the_results": {"notes": ["In 10²¹ V/m², Vzz comes out as +2.3 (asymmetry 0.00) at Tb. That isn't given as a value, since the 4f electrons are frozen as a round shell, which leaves out their own gradient.", "By Löwdin's projections, Cu's d orbitals hold 9.75 electrons, and dxy + dx²−y² − (dxz + dyz)/2 − dz² is +0.03, with z along the axis of Vzz. These counts move charge from anions to cations, so they compare only between sites with like neighbours, and to about 0.03 electron. A positive imbalance makes Vzz more positive, but uneven p orbitals, which aren't counted, often outweigh it.", "At As1 and As2, a coarser mesh of k-points may change the gradient by up to a quarter, or by 0.04 × 10²¹ V/m² where it is small."]}, "run_times": {"this_property": ["Our DFT code, r²SCAN single point with electric field gradients (8 atoms, 2,700 k-points): 15 s on 16 vCPUs (AMD EPYC).", "Our DFT code, r²SCAN single point with electric field gradients (8 atoms, 1,280 k-points): 24 s on 4 vCPUs (AMD EPYC).", "Our DFT code, r²SCAN single point (8 atoms, 588 k-points): 22 s on 4 vCPUs (AMD EPYC).", "Together these used 7.1 vCPU-minutes."]}}